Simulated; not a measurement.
{"series": "on amorphous InGaZnO₄ with 6.9 OH per nm²: first MMe₃ binds at O–H and loses Me as CH₄; and in this step the grafted group loses Me as CH₄ to another O–H", "what_changes": "the central atom M", "about": "These values are gathered from the members' own records, and the series may have further members that aren't given here. A pair of members is compared in the methods that have both. The methods disagree on it if two put it in opposite orders, each by more than any stated margin, and it's otherwise too close to tell if one is within that margin. Signs are counted likewise. A percentage is null where the mean size is within the margin. Agreement between methods doesn't show that they're right.", "quantities": [{"quantity": "the barrier from the lowest earlier minimum on the surface to the saddle, in eV", "methods_and_checks": ["Plane-wave PAW DFT on slabs in the DFT code, with no zero-point terms. A learned potential proposed the structures, r²SCAN+rVV10 converged them, and any other method is a single point on those. This sort of step missed our check against measurements. Against 4 measured apparent activation energies, of silanes with silica's OH and of water with Al–CH₃, with zero-point terms added, r²SCAN+rVV10 was off by 0.27 eV on average (31% of their mean size), and too low in 2. On the same structures the error was 0.26 eV (30%) in HSE06-D3(BJ), 0.28 eV (33%) in rev-vdW-DF2, 0.48 eV (56%) in RPBE. Of 5 differences over 0.3 eV between those cases, r²SCAN+rVV10 had the right sign in 3, and was off by 0.45 eV (55%) on average. One reference was measured in supercritical CO₂, and one is our slope through two measured rates. No barrier of a metal precursor, or on a nitride, was checked. As a rough test of energies, one molecule's ligand exchanges in r²SCAN+rVV10 released this share of a whole cycle's measured heat, which includes the film's condensation: 72% for Al₂O₃. RPBE has no dispersion term, so can put a state that dispersion binds, as it does a large adsorbed molecule, far too high. The methods' agreement is therefore also counted without it."], "members": [{"member": "Al", "note": "It lies at whichever site of one amorphous patch its own search chose, so a difference from another member can be that of their sites.", "r²SCAN+rVV10": 0.89, "HSE06-D3(BJ)": 1.06, "rev-vdW-DF2": 0.86, "RPBE": 1.35, "ωB97M-V": 1.12}, {"member": "Ga", "note": "Its own record lists a doubt. It lies at whichever site of one amorphous patch its own search chose, so a difference from another member can be that of their sites.", "r²SCAN+rVV10": 1.32, "HSE06-D3(BJ)": 1.46, "rev-vdW-DF2": 1.41, "RPBE": 1.87, "ωB97M-V": 1.61}], "agreement": {"margin": 0.03, "all methods but RPBE": {"on_each_member's_sign": {"agree": 2, "disagree": 0}, "on_each_pair's_order": {"agree": 1, "disagree": 0}}, "all methods": {"on_each_member's_sign": {"agree": 2, "disagree": 0}, "on_each_pair's_order": {"agree": 1, "disagree": 0}}, "HSE06-D3(BJ) against r²SCAN+rVV10": {"on_each_member's_sign": {"agree": 2, "disagree": 0}, "on_each_pair's_order": {"agree": 1, "disagree": 0}, "mean_difference": 0.155, "mean_absolute_difference_as_percent_of_the_mean_size": 14.0, "mean_absolute_difference_in_changes_between_members_as_percent_of_their_mean_size": 7.0}, "rev-vdW-DF2 against r²SCAN+rVV10": {"on_each_member's_sign": {"agree": 2, "disagree": 0}, "on_each_pair's_order": {"agree": 1, "disagree": 0}, "mean_difference": 0.03, "mean_absolute_difference_as_percent_of_the_mean_size": 5.4, "mean_absolute_difference_in_changes_between_members_as_percent_of_their_mean_size": 27.9}, "ωB97M-V against r²SCAN+rVV10": {"on_each_member's_sign": {"agree": 2, "disagree": 0}, "on_each_pair's_order": {"agree": 1, "disagree": 0}, "mean_difference": 0.26, "mean_absolute_difference_as_percent_of_the_mean_size": 23.5, "mean_absolute_difference_in_changes_between_members_as_percent_of_their_mean_size": 14.0}, "RPBE against r²SCAN+rVV10": {"on_each_member's_sign": {"agree": 2, "disagree": 0}, "on_each_pair's_order": {"agree": 1, "disagree": 0}, "mean_difference": 0.505, "mean_absolute_difference_as_percent_of_the_mean_size": 45.7, "mean_absolute_difference_in_changes_between_members_as_percent_of_their_mean_size": 20.9}}}, {"quantity": "the largest rise on the whole way from the reactants to the products, any desorption included, in eV", "methods_and_checks": ["Plane-wave PAW DFT on slabs in the DFT code, with no zero-point terms. A learned potential proposed the structures, r²SCAN+rVV10 converged them, and any other method is a single point on those. This sort of step missed our check against measurements. Against 4 measured apparent activation energies, of silanes with silica's OH and of water with Al–CH₃, with zero-point terms added, r²SCAN+rVV10 was off by 0.27 eV on average (31% of their mean size), and too low in 2. On the same structures the error was 0.26 eV (30%) in HSE06-D3(BJ), 0.28 eV (33%) in rev-vdW-DF2, 0.48 eV (56%) in RPBE. Of 5 differences over 0.3 eV between those cases, r²SCAN+rVV10 had the right sign in 3, and was off by 0.45 eV (55%) on average. One reference was measured in supercritical CO₂, and one is our slope through two measured rates. No barrier of a metal precursor, or on a nitride, was checked. As a rough test of energies, one molecule's ligand exchanges in r²SCAN+rVV10 released this share of a whole cycle's measured heat, which includes the film's condensation: 72% for Al₂O₃. RPBE has no dispersion term, so can put a state that dispersion binds, as it does a large adsorbed molecule, far too high. The methods' agreement is therefore also counted without it."], "members": [{"member": "Al", "note": "It lies at whichever site of one amorphous patch its own search chose, so a difference from another member can be that of their sites.", "r²SCAN+rVV10": 0.89, "HSE06-D3(BJ)": 1.06, "rev-vdW-DF2": 0.86, "RPBE": 1.35, "ωB97M-V": 1.12}, {"member": "Ga", "note": "Its own record lists a doubt. It lies at whichever site of one amorphous patch its own search chose, so a difference from another member can be that of their sites.", "r²SCAN+rVV10": 1.32, "HSE06-D3(BJ)": 1.46, "rev-vdW-DF2": 1.41, "RPBE": 1.87, "ωB97M-V": 1.61}], "agreement": {"margin": 0.03, "all methods but RPBE": {"on_each_member's_sign": {"agree": 2, "disagree": 0}, "on_each_pair's_order": {"agree": 1, "disagree": 0}}, "all methods": {"on_each_member's_sign": {"agree": 2, "disagree": 0}, "on_each_pair's_order": {"agree": 1, "disagree": 0}}, "HSE06-D3(BJ) against r²SCAN+rVV10": {"on_each_member's_sign": {"agree": 2, "disagree": 0}, "on_each_pair's_order": {"agree": 1, "disagree": 0}, "mean_difference": 0.155, "mean_absolute_difference_as_percent_of_the_mean_size": 14.0, "mean_absolute_difference_in_changes_between_members_as_percent_of_their_mean_size": 7.0}, "rev-vdW-DF2 against r²SCAN+rVV10": {"on_each_member's_sign": {"agree": 2, "disagree": 0}, "on_each_pair's_order": {"agree": 1, "disagree": 0}, "mean_difference": 0.03, "mean_absolute_difference_as_percent_of_the_mean_size": 5.4, "mean_absolute_difference_in_changes_between_members_as_percent_of_their_mean_size": 27.9}, "ωB97M-V against r²SCAN+rVV10": {"on_each_member's_sign": {"agree": 2, "disagree": 0}, "on_each_pair's_order": {"agree": 1, "disagree": 0}, "mean_difference": 0.26, "mean_absolute_difference_as_percent_of_the_mean_size": 23.5, "mean_absolute_difference_in_changes_between_members_as_percent_of_their_mean_size": 14.0}, "RPBE against r²SCAN+rVV10": {"on_each_member's_sign": {"agree": 2, "disagree": 0}, "on_each_pair's_order": {"agree": 1, "disagree": 0}, "mean_difference": 0.505, "mean_absolute_difference_as_percent_of_the_mean_size": 45.7, "mean_absolute_difference_in_changes_between_members_as_percent_of_their_mean_size": 20.9}}}, {"quantity": "the reaction energy, in eV", "methods_and_checks": ["Plane-wave PAW DFT on slabs in the DFT code, with no zero-point terms. A learned potential proposed the structures, r²SCAN+rVV10 converged them, and any other method is a single point on those. This sort of step missed our check against measurements. Against 4 measured apparent activation energies, of silanes with silica's OH and of water with Al–CH₃, with zero-point terms added, r²SCAN+rVV10 was off by 0.27 eV on average (31% of their mean size), and too low in 2. On the same structures the error was 0.26 eV (30%) in HSE06-D3(BJ), 0.28 eV (33%) in rev-vdW-DF2, 0.48 eV (56%) in RPBE. Of 5 differences over 0.3 eV between those cases, r²SCAN+rVV10 had the right sign in 3, and was off by 0.45 eV (55%) on average. One reference was measured in supercritical CO₂, and one is our slope through two measured rates. No barrier of a metal precursor, or on a nitride, was checked. As a rough test of energies, one molecule's ligand exchanges in r²SCAN+rVV10 released this share of a whole cycle's measured heat, which includes the film's condensation: 72% for Al₂O₃. RPBE has no dispersion term, so can put a state that dispersion binds, as it does a large adsorbed molecule, far too high. The methods' agreement is therefore also counted without it."], "members": [{"member": "Al", "note": "It lies at whichever site of one amorphous patch its own search chose, so a difference from another member can be that of their sites.", "r²SCAN+rVV10": -0.57, "HSE06-D3(BJ)": -0.45, "rev-vdW-DF2": -0.61, "RPBE": -0.65, "ωB97M-V": -0.46}, {"member": "Ga", "note": "Its own record lists a doubt. It lies at whichever site of one amorphous patch its own search chose, so a difference from another member can be that of their sites.", "r²SCAN+rVV10": -0.13, "HSE06-D3(BJ)": -0.1, "rev-vdW-DF2": -0.19, "RPBE": -0.39, "ωB97M-V": 0.01}], "agreement": {"margin": 0.03, "all methods but RPBE": {"on_each_member's_sign": {"agree": 1, "disagree": 0, "too_close_to_tell": 1}, "on_each_pair's_order": {"agree": 1, "disagree": 0}}, "all methods": {"on_each_member's_sign": {"agree": 1, "disagree": 0, "too_close_to_tell": 1}, "on_each_pair's_order": {"agree": 1, "disagree": 0}}, "HSE06-D3(BJ) against r²SCAN+rVV10": {"on_each_member's_sign": {"agree": 2, "disagree": 0}, "on_each_pair's_order": {"agree": 1, "disagree": 0}, "mean_difference": 0.075, "mean_absolute_difference_as_percent_of_the_mean_size": 21.4, "mean_absolute_difference_in_changes_between_members_as_percent_of_their_mean_size": 20.5}, "rev-vdW-DF2 against r²SCAN+rVV10": {"on_each_member's_sign": {"agree": 2, "disagree": 0}, "on_each_pair's_order": {"agree": 1, "disagree": 0}, "mean_difference": -0.05, "mean_absolute_difference_as_percent_of_the_mean_size": 14.3, "mean_absolute_difference_in_changes_between_members_as_percent_of_their_mean_size": 4.5}, "ωB97M-V against r²SCAN+rVV10": {"on_each_member's_sign": {"agree": 1, "disagree": 0, "too_close_to_tell": 1}, "on_each_pair's_order": {"agree": 1, "disagree": 0}, "mean_difference": 0.125, "mean_absolute_difference_as_percent_of_the_mean_size": 35.7, "mean_absolute_difference_in_changes_between_members_as_percent_of_their_mean_size": 6.8}, "RPBE against r²SCAN+rVV10": {"on_each_member's_sign": {"agree": 2, "disagree": 0}, "on_each_pair's_order": {"agree": 1, "disagree": 0}, "mean_difference": -0.17, "mean_absolute_difference_as_percent_of_the_mean_size": 48.6, "mean_absolute_difference_in_changes_between_members_as_percent_of_their_mean_size": 40.9}}}]}